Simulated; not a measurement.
{"formula": "Ta3Nb4Sn", "space_group": "P4/mmm", "property": "electric field gradients and quadrupole couplings", "method": {"name": "r²SCAN", "program": "dft", "known_error": "In our tests on 74 crystals, 83 quadrupole couplings of various elements lay typically 10% from the measured ones, and within 25% four times in five, though small ones can be far off."}, "notes": ["The gradients are for atoms at rest. Vzz is the tensor's principal value of largest size. A coupling is the size of eQVzz/h, for the isotope's tabulated quadrupole moment Q (Stone, IAEA, INDC(NDS)-0833, 2021). A site's number counts its element's sites in the structure's order.", "Spin–orbit coupling is left out, which can move the gradients at and beside Ta and Sn. In our tests it moved some heavy elements' by next to nothing, and Bi's in Bi₂Se₃ by over half."], "caution": "Some of these results are doubtful; see the notes after them.", "structure": {"cell": {"a": 4.722, "c": 6.62}, "sites": [["Ta", "1a", 0, 0, 0], ["Ta", "1b", 0, 0, 0.5], ["Ta", "1c", 0.5, 0.5, 0], ["Nb", "4i", 0, 0.5, 0.239], ["Sn", "1d", 0.5, 0.5, 0.5]], "relaxed_in": "r²SCAN", "starting_structure": "a calculated one from the Alexandria database"}, "values": {"sites": {"Ta1": {"Vzz_1e21_V_per_m2": 6.35, "asymmetry": 0.0, "isotope": "181Ta", "quadrupole_coupling_size_MHz": 487, "highest_NQR_line_MHz": 104}, "Ta2": {"Vzz_1e21_V_per_m2": -20.1, "asymmetry": 0.0, "isotope": "181Ta", "quadrupole_coupling_size_MHz": 1541, "highest_NQR_line_MHz": 330}, "Ta3": {"Vzz_1e21_V_per_m2": 29.7, "asymmetry": 0.0, "isotope": "181Ta", "quadrupole_coupling_size_MHz": 2274, "highest_NQR_line_MHz": 487}, "Nb": {"Vzz_1e21_V_per_m2": 3.85, "asymmetry": 0.27, "Vzz_axis": "at right angles to c", "isotope": "93Nb", "quadrupole_coupling_size_MHz": 29.8, "highest_NQR_line_MHz": 4.94}, "Sn": {"Vzz_1e21_V_per_m2": 1.98, "asymmetry": 0.0}}}, "ground_state": {"method": "r²SCAN", "program": "dft", "energy_above_hull_meV_per_atom": 93, "magnetic_order": "none"}, "notes_on_the_results": {"notes": ["By Löwdin's projections, Nb's d orbitals hold 4.39 electrons, and dxy + dx²−y² − (dxz + dyz)/2 − dz² is +0.12, with z along the axis of Vzz. These counts move charge from anions to cations, so they compare only between sites with like neighbours, and to about 0.03 electron. A positive imbalance makes Vzz more positive, but uneven p orbitals, which aren't counted, often outweigh it.", "At Ta1, Ta2, Ta3 and Sn, a coarser mesh of k-points may change the gradient by up to a quarter, or by 0.04 × 10²¹ V/m² where it is small."]}, "run_times": {"this_property": ["r²SCAN single point with electric field gradients (8 atoms, 2,592 k-points): 13 s on 16 vCPUs (AMD EPYC).", "r²SCAN single point with electric field gradients (8 atoms, 1,280 k-points): 25 s on 4 vCPUs (Intel Xeon).", "r²SCAN single point (8 atoms, 576 k-points): 18 s on 4 vCPUs (AMD EPYC).", "Together these used 6.3 vCPU-minutes."]}}